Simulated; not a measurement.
{"formula": "Na6MgS4", "space_group": "P6_3mc", "property": "point defect", "of": {"defect": "Al on Mg's site"}, "method": {"name": "DD-RSH-CAM supercell at one k-point, with the atoms held where r²SCAN left them after a search in PBEsol, and corrected for its size", "program": "VASP 6.6.1, with our DFT code for the band gap and the permittivities, and pydefect 0.10.1 for the correction", "known_error": "Seventeen donors' levels were 0.19 eV from measured ones on average, but the six deeper than 0.1 eV were 0.4 off and the worst 1.7."}, "notes": ["Charges from +1 to −1 were calculated, in a supercell of 66 atoms whose images lie 11.4 Å apart. There, at one mean-value k-point, away from Γ, VASP relaxed eight defect structures with PBEsol, and then, with r²SCAN, the best at each charge that the defect held. A relaxation stops, often at its first step in the second functional, once it is predicted to gain under 4 meV more in the first or 8 meV in the second, and that gain is counted. One that runs out of steps may have up to 50 meV left. The size correction (after Kumagai and Oba) uses a static permittivity of 7.9.", "Only the nearest neighbours are listed, so longer bonds may be left out.", "A shallow level's depth isn't the hybrid's own, since the model takes its mass and permittivity from the study in r²SCAN.", "The remaining notes are on the crystal's structure and ground state.", "The gap in r²SCAN is typically 20 to 30% too narrow, by our tests."], "caution": "Some of these results are doubtful; see the notes after them.", "values": {"host_band_gap_eV": 4.86, "stable_charges": [1, 0], "transition_levels": [{"charges": "+1/0", "above_valence_band_eV": 4.79, "below_conduction_band_eV": 0.07, "kind": "shallow donor"}]}, "structure": {"cell": {"a": 9.001, "c": 6.933}, "sites": [["Na", "6c", 0.146, 0.854, 0], ["Na", "6c", 0.467, 0.533, 0.3301], ["Mg", "2b", "1/3", "2/3", 0.713], ["S", "2b", "1/3", "2/3", 0.0632], ["S", "6c", 0.1856, 0.8144, 0.6041]], "relaxed_in": "r²SCAN", "starting_structure": "a guess, made by putting other elements into another crystal's structure, and relaxing or resizing it with learned potentials"}, "ground_state": {"method": "r²SCAN", "program": "our DFT code", "energy_above_hull_meV_per_atom": 0, "magnetic_order": "none"}, "notes_on_the_results": {"notes": ["VASP then ran DD-RSH-CAM on two of the defect's structures and on the perfect cell, with the atoms held. Those are the states that were stable in r²SCAN or might become so, and the hybrid hasn't tested any other charge. The valence-band top is the perfect cell's highest level, moved by r²SCAN's step from its k-point to the true top, and the gap of 4.9 eV is DD-RSH-CAM's by our DFT code. DD-RSH-CAM's share of exact exchange falls from 100% at short range to 30% at long range, which is the inverse of the crystal's electronic permittivity, and is half way between at 0.4 Å.", "As the Fermi level rises through the gap, the defect's charge goes from +1 to 0. (+1/0) is shallow: no deeper state of its electron was found, and a hydrogen-like model with a calculated band mass of 0.32 free-electron masses binds it by roughly 0.069 eV. No negative state was found to be stable in the gap.", "Counting from the valence-band top, the study from r²SCAN's energies, in HSE06's gap of 3.6 eV, has (+1/0) shallow, about 0.069 eV from the conduction-band bottom by a hydrogen-like model.", "At a charge of +1, it has 4 S at 2.27 Å, where Mg had 4 S at 2.42 Å.", "In DD-RSH-CAM some of the charge is in a band at a charge of 0, so that state is left out.", "At a charge of −1 the extra electrons spread widely from each of the search's usual starting structures that settled in PBEsol, whose conduction band lies too low. So two distorted starting structures were relaxed again at a k-point where that band lies 0.65 eV higher. The lowest structure that kept those electrons localised was relaxed in r²SCAN at the usual k-point, but gave no such state there. A DX centre isn't ruled out.", "These further numbers aren't settled. A state at a charge of 0 isn't counted, since some of the charge is in a band. If it is counted, then by DD-RSH-CAM's own states, at +1 and 0, (+1/0) lies 0.24 eV below the conduction-band bottom. The energy of so spread an electron depends on the cell. At its one k-point, the perfect crystal's lowest empty level lies 0.65 eV above the conduction-band bottom, and the electron gains up to 0.46 eV by exchange with itself."]}, "run_times": {"this_property": ["Our DFT code, r²SCAN DFPT permittivity and Born charges with their ground state (22 atoms, 36 k-points, further k-points of its own for the field's response): 34 s on 16 vCPUs (Intel Xeon).", "Our DFT code, RPA@r²SCAN dielectric matrix at one q-point with its ground state (22 atoms, 2 k-points, 2,029 empty bands, 150 eV screening cutoff): 2.2 min on 16 vCPUs (Intel Xeon).", "Our DFT code, DD-RSH-CAM single point (22 atoms, 12 k-points): 49 s on 16 vCPUs (Intel Xeon).", "Our DFT code, r²SCAN single point (22 atoms, 36 k-points): 21 s on 4 vCPUs (Intel Xeon).", "Our DFT code, HSE06 single point (22 atoms, 12 k-points): 41 s on 16 vCPUs (Intel Xeon).", "Our DFT code, r²SCAN single point with band energies (22 atoms, 80 k-points, bands at 4 k-points): 26 s on 4 vCPUs (Intel Xeon).", "Our DFT code, r²SCAN DFPT Γ-point phonons, permittivity and Born charges with their ground state (22 atoms, 36 k-points, further k-points of its own for the field's response): 86 s on 16 vCPUs (Intel Xeon).", "pydefect, finite-size charge corrections, 9 runs: 2 to 3 s each on 4 vCPUs, summing to 21 s.", "Its runs, timed or not, include those on the perfect crystal, and the semilocal search for the defect's structures."]}}